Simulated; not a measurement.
{"formula": "Rb2Se2", "space_group": "P-62m", "property": "point defect", "of": {"defect": "interstitial H"}, "method": {"name": "r²SCAN+rVV10 supercell at one k-point, searched from several starting structures in PBEsol, corrected for its size, and set against HSE06's band edges", "program": "VASP 6.6.1, with our DFT code for the band edges and the permittivity, and pydefect 0.10.1 for the correction", "known_error": "Hydrogen's levels were 0.07 eV from measured ones on average in eight semiconductors, and localised holes were up to 0.8 eV too deep; formation energies were 0.5 eV off for Schottky and Frenkel pairs, nearly all in halides, and a like calculation of neutral oxygen vacancies was 0.8 eV off."}, "notes": ["Charges from +1 to −3 were calculated, in a supercell of 48 atoms whose images lie 11.1 Å apart. There, at one mean-value k-point, away from Γ, VASP relaxed 21 defect structures with PBEsol, and then, with r²SCAN+rVV10, the best at each charge that the defect held. A relaxation stops, often at its first step in the second functional, once it is predicted to gain under 4 meV more in the first or 8 meV in the second, and that gain is counted. One that runs out of steps may have up to 50 meV left. The size correction (after Kumagai and Oba) uses a static permittivity of 4.7 to 6.8 by axis.", "H₂ is taken as no richer than at 1000 K and 1 bar, and all else is at 0 K.", "Only its likeliest places were calculated, so a lower one may have been missed. Only the nearest neighbours are listed, so longer bonds may be left out.", "The remaining notes are on the crystal's structure and ground state.", "A real form can lie above another if it is made at high pressure or temperature. DFT can also misrank two forms, as r²SCAN puts rutile above anatase, and hcp Co above bcc.", "The gap in r²SCAN+rVV10 is typically 20 to 30% too narrow, by our tests."], "caution": "Some of these results are doubtful; see the notes after them.", "structure": {"cell": {"a": 9.272, "c": 6.145}, "sites": [["Rb", "3f", 0.3134, 0, 0], ["Rb", "3g", 0.6479, 0, 0.5], ["Se", "2e", 0, 0, 0.3045], ["Se", "4h", "1/3", "2/3", 0.1969]], "relaxed_in": "r²SCAN+rVV10", "starting_structure": "a calculated one from the Materials Project"}, "values": {"host_band_gap_eV": 1.87, "stable_charges": [0, -1], "further_charges_may_be_stable": true, "transition_levels": [{"charges": "0/-1", "above_valence_band_eV": 0.97, "below_conduction_band_eV": 0.9, "kind": "hole localised at the defect"}], "formation_energy_with_fermi_level_at_valence_band_top_eV": {"+1": 0.93, "0": 0.9, "-1": 1.87}, "formation_energy_with_fermi_level_in_mid_gap_eV": 0.9, "growth_for_these_energies": {"favours_the_defect": "most", "chemical_potentials_from_elements_at_0_K_eV": {"H": -0.71}, "in_equilibrium_with": ["H₂ gas at 1000 K and 1 bar"]}, "unpaired_electrons": {"0": 1, "-1": 0}, "capture_of_a_carrier": {"charge_before": 0, "captures": "electron", "zero_phonon_line_eV": 0.9, "relaxation_energy_eV": 0.55, "mean_phonon_energy_meV": 23, "huang_rhys_factor": 24.1, "classical_barrier_to_nonradiative_capture_eV": 0.06, "emission_peak_if_radiative_eV": null, "emission_width_at_300_K_eV": null}}, "ground_state": {"method": "r²SCAN+rVV10", "program": "our DFT code", "energy_above_hull_meV_per_atom": 14, "magnetic_order": "none"}, "notes_on_the_results": {"notes": ["Aligned by the mean electrostatic potential, HSE06's valence-band top lies 0.35 eV below r²SCAN+rVV10's, and its conduction-band bottom 0.36 eV above r²SCAN+rVV10's, whose gap is 1.17 eV with the supercell's settings. Unless it is said below, a deep level stays put while those edges move, so its depth changes by that edge's shift.", "At the level (0/−1) the hole is localised on a pair of Se that were 2.81 Å apart. Its energy is taken from the orbital that it empties, in the distorted cell with that orbital filled, since r²SCAN would spread it out, and moves with the valence-band top from r²SCAN to HSE06. It isn't known whether the defect can turn positive, since no starting structure put a second hole into the first one's distortion.", "At a charge of −1, it has 1 Se at 1.50 Å, and 2 Se atoms have moved 0.6 to 0.7 Å off their sites. At a charge of −3, it has 1 Se at 1.51 Å, and 3 Se atoms have moved 0.6 to 0.7 Å off their sites. At a charge of 0 the defect has the localised hole. It is shared by two Se, which close from 2.81 to 2.66 Å and hold 37% and 25% of its orbital. Another bond of 2.82 Å, between two Se, shortens by 0.16 Å.", "At a charge of +1 it or the atoms near it can rearrange, but the best such structure that was found misses being stable by 0.03 eV where it comes nearest: it has 1 Se at 1.50 Å.", "At a charge of 0 the defect can capture an electron from the conduction-band bottom, which frees 0.90 eV. The atoms then move, by 3.2 amu^½ Å in mass-weighted distance, and give 0.55 eV to phonons, so the emission peaks at 0.36 eV. Of that relaxation, 0.32 eV is the correction for the cell's size, mostly for the ions' polarisation beyond it. The motion and its forces are only those within the cell. By the forces that set off that motion, the phonons' mean energy is 23 meV, and so the Huang–Rhys factor is 24. That makes the band 0.26 eV wide at half its height in the cold, and 0.41 eV at 300 K. The two states' parabolas cross 0.06 eV up, which is the classical barrier to capture without light. Any error in HSE06's gap passes into these energies. Stiff modes rule the phonons' mean energy, so the Huang–Rhys factor is a lower bound. By these energies so much of what the capture frees goes to phonons that it would hardly give light, so its peak and width are only for information. In our tests in GaN, this method's emission peaks were 0.15 to 0.9 eV too low.", "In r²SCAN+rVV10 the lowest state at a charge of −1 came from the proton's own structure, and lies 0.32 eV below the best from the other starting structures. From +1 to that state the H stays bonded to Se, and one Se–Se bond lengthens from 2.43 to 3.58 Å.", "A charge more negative than −1 would be unusual for this defect, and isn't counted. Its last electrons may be trapped on the host's atoms beside it. By this method a hole also traps itself in the perfect crystal, by 0.23 eV, so no more than the rest of its depth binds it to the defect. Whether a charge more negative than −1 is stable isn't known, since that turns on an energy that this method can't give.", "These numbers aren't settled, and are only for information. With the Fermi level at the valence-band top, the formation energy came out at 4.54 eV at a charge of −2 and 5.59 eV at −3. Counted from the valence-band top, the runs put the level (−1/−3) at 1.86 eV.", "The remaining notes are on the crystal's structure and ground state.", "The crystal lies 14 meV per atom above another structure of this formula, one built by analogy with a form of RbTe, in space group Pbam."]}, "run_times": {"this_property": ["Our DFT code, r²SCAN single point, 2 runs (12 atoms): 17 s (36 k-points) and 27 s (96 k-points) on 4 vCPUs (AMD EPYC).", "Our DFT code, r²SCAN single point with band energies (12 atoms, 36 k-points, bands at 44 k-points): 20 s on 16 vCPUs (AMD EPYC).", "Our DFT code, r²SCAN single point with band energies, 2 runs (12 atoms, 36 k-points): 22 s (bands at 6 k-points) and 25 s (bands at 12 k-points) on 4 vCPUs (AMD EPYC).", "Our DFT code, HSE06 single point with band energies (12 atoms, 45 k-points, bands at 1 k-point): 81 s on 16 vCPUs (AMD EPYC).", "Our DFT code, r²SCAN single point with band energies (12 atoms, 80 k-points, bands at 4 k-points): 17 s on 4 vCPUs (AMD EPYC).", "Our DFT code, r²SCAN DFPT Γ-point phonons, permittivity and Born charges with their ground state (12 atoms, 45 k-points, further k-points of its own for the field's response): 79 s on 16 vCPUs (AMD EPYC).", "pydefect, finite-size charge corrections, 35 runs: 2 to 4 s each on 4 vCPUs, summing to 84 s.", "Its runs, timed or not, include those on the perfect crystal, and any on an element, but not those behind its hull of competing phases."]}}